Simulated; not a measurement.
{"formula": "NaBiGeS3", "space_group": "P2_1/m", "property": "spin–orbit splittings at the band edges", "method": {"name": "r²SCAN with spin–orbit coupling", "program": "dft", "known_error": "In our tests on 11 semiconductors with no atom heavier than tellurium, r²SCAN's split-off energies were typically 5% under the measured ones (in Carrier and Wei, arXiv:cond-mat/0403409), while its gaps are usually too narrow, and its spin splittings have had only one test against measurement (Sakano et al., arXiv:1205.3005)."}, "notes": ["The bands, and so the gap, were made self-consistent with spin–orbit coupling, with no atom moved.", "The crystal has an inversion, which with time reversal keeps every level twofold, so no band's spins are split.", "Coordinates of k are in the reciprocal axes of the conventional cell.", "The remaining notes are on the crystal's structure and ground state.", "Without spin–orbit coupling, the gap in r²SCAN+rVV10 of a compound of Pb, Bi or Po can be far wider than the real one, as it is in PbTe and Bi₂Te₃.", "With spin–orbit coupling a gap in r²SCAN+rVV10 is usually too narrow, so it needn't be nearer the real one than the gap without."], "values": {"r²SCAN_gap_without_the_coupling_eV": 1.26, "r²SCAN_gap_with_the_coupling_eV": 0.99, "valence_top_at": "near k = (0, 0.14, 0.5)", "conduction_bottom_at": "near k = (0.19, 0, −0.42)", "valence_spin_splitting_meV": 0, "valence_spin_splitting_coefficient_α_eV_Å": 0, "conduction_spin_splitting_meV": 0, "conduction_spin_splitting_coefficient_α_eV_Å": 0}, "structure": {"cell": {"a": 7.192, "b": 3.848, "c": 11.373, "beta": 105.83}, "sites": [["Na", "2e", 0.223, 0.25, 0.2566], ["Bi", "2e", 0.6434, 0.25, 0.153], ["Ge", "2e", 0.1489, 0.25, 0.5606], ["S", "2e", 0.0593, 0.25, 0.7424], ["S", "2e", 0.622, 0.25, 0.3906], ["S", "2e", 0.6386, 0.25, 0.8952]], "relaxed_in": "r²SCAN+rVV10", "starting_structure": "a calculated one from the Alexandria database"}, "ground_state": {"method": "r²SCAN+rVV10", "program": "dft", "energy_above_hull_meV_per_atom": 82, "magnetic_order": "none"}, "notes_on_the_results": {"notes": ["Without the coupling, neither edge is a threefold level that lies clear of the other bands, so no split-off energy is given."]}, "run_times": {"this_property": ["r²SCAN single point, 2 runs (12 atoms): 11 s (36 k-points) and 32 s (144 k-points) on 4 vCPUs (Intel Xeon).", "r²SCAN single point with band energies, 3 runs (12 atoms, 36 k-points): from 8 s (bands at 57 k-points) to 14 s (bands at 93 k-points) on 16 vCPUs (Intel Xeon), summing to 35 s.", "r²SCAN+SOC single point with band energies (12 atoms, 36 k-points, with a search for the band edges over many further k-points): 19 s on 16 vCPUs (Intel Xeon).", "Together these used 17 vCPU-minutes."]}}